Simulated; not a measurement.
{"formula": "NaCaAlSi2O7", "space_group": "Cmm2", "property": "relaxed structure and formation energy", "method": {"name": "r²SCAN", "program": "dft", "known_error": "On oxides and halides in our tests, it missed measured formation enthalpies by 0.07 eV per atom and volumes by 1% on average. Its competing phases and elements may have used any of our builds. Put on one zero, their energies agreed within 0.13 meV per atom in nine of ten, but about one magnetic run in fifty ended in another state."}, "notes": ["A learned potential took the relaxation's first steps, and DFT finished it. No distortion of lower symmetry was looked for, except any that an order of spins or orbitals brings, so the crystal may be unstable against one.", "The hull is built from a list of measured and predicted phases of these elements, in the same method. Most of those were relaxed by a learned potential and then loosely by DFT, which in a few left the potential's cell as it was.", "A label such as Si1 counts that element's sites, in the structure's order.", "The relaxed crystal is itself among the listed phases, one from the Materials Project.", "The gap in r²SCAN is typically 20 to 30% too narrow, by our tests."], "values": {"formation_energy_eV_per_atom": -3.096, "energy_above_hull_meV_per_atom": 5, "cohesive_energy_eV_per_atom": 6.09, "band_gap_eV": 5.4, "gap_is_direct": false, "least_direct_gap_eV": 5.7, "density_g_per_cm3": 2.92, "volume_Å3_per_atom": 12.22, "magnetic_order": "none", "dimensions_of_bonding": 3, "is_polar": true, "nearest_neighbours_Å": {"Si–O": 1.58, "Al–O": 1.75, "Ca–O": 2.34, "Na–O": 2.48}, "neighbours": {"Na": "8 O at 2.48 to 2.81 Å", "Ca": "8 O at 2.34 to 2.78 Å", "Al": "4 O (2 at 1.75 and 2 at 1.76 Å) [AlO₄ tetrahedron, angles 106 to 115°]", "Si1 and Si2": "4 O at 1.58 to 1.67 Å [SiO₄ tetrahedron, angles 102 to 117°]", "O1": "2 Si at 1.64 Å (141° apart) and 2 Na at 2.48 Å", "O2": "2 Si at 1.67 Å (132° apart) and 2 Ca at 2.42 Å", "O3": "1 Si at 1.59 Å, 2 Ca at 2.53 Å and 1 Na at 2.57 Å", "O4": "1 Si at 1.58 Å, 1 Ca at 2.34 Å and 2 Na at 2.62 Å", "O5": "1 Si at 1.64 Å, 1 Al at 1.76 Å (Si–O–Al 119°), 1 Ca at 2.41 Å and 1 Na at 2.81 Å", "O6": "1 Si at 1.63 Å, 1 Al at 1.75 Å (Si–O–Al 121°), 1 Na at 2.49 Å and 1 Ca at 2.78 Å"}, "shortest_distances_of_other_pairs_Å": {"Al–Si": 2.94, "Ca–Si": 3.06, "Si–Si": 3.06, "Na–Si": 3.08, "Na–Na": 3.37, "Ca–Ca": 3.51, "Ca–Al": 3.75, "Na–Al": 3.78}, "lowest_mixture_of_other_formulas": [{"formula": "NaAlSiO4", "space_group": "Pca2_1", "share_of_atoms": 0.583, "formation_energy_eV_per_atom": -2.976, "structure_is_from": "the Materials Project"}, {"formula": "CaSiO3", "space_group": "P-1", "share_of_atoms": 0.417, "formation_energy_eV_per_atom": -3.277, "structure_is_from": "the Materials Project"}], "energy_above_that_mixture_meV_per_atom": 5}, "measured": ["Measured on CaNaAlSi2O7 (melilite, P-421m): density 2.912 g/cm³ (X-ray).", "Measured on CaNaAlSi2O7 (melilite, P-421m): density 2.912 g/cm³ (calculated from unit cell)."], "structure": {"cell": {"a": 10.757, "b": 10.822, "c": 5.039}, "sites": [["Na", "4d", 0.1568, 0, 0], ["Ca", "4e", 0, 0.3379, 0.031], ["Al", "4c", 0.25, 0.25, 0.5154], ["Si", "4d", 0.3576, 0, 0.5646], ["Si", "4e", 0, 0.143, 0.4703], ["O", "2a", 0, 0, 0.3608], ["O", "2b", 0, 0.5, 0.6989], ["O", "4d", 0.3651, 0, 0.2494], ["O", "4e", 0, 0.1554, 0.7833], ["O", "8f", 0.1198, 0.2084, 0.324], ["O", "8f", 0.2042, 0.3786, 0.7034]], "relaxed_in": "r²SCAN", "before_relaxation": {"source": "a calculated one from the Materials Project", "space_group": "Cmm2", "cell": {"a": 10.886, "b": 10.917, "c": 5.108}, "sites": [["Na", "4d", 0.1586, 0, 0], ["Ca", "4e", 0, 0.3355, 0.0276], ["Al", "4c", 0.25, 0.25, 0.5142], ["Si", "4d", 0.3583, 0, 0.5609], ["Si", "4e", 0, 0.1428, 0.4694], ["O", "2a", 0, 0, 0.358], ["O", "2b", 0, 0.5, 0.6971], ["O", "4d", 0.3652, 0, 0.2474], ["O", "4e", 0, 0.1536, 0.7822], ["O", "8f", 0.1195, 0.2088, 0.3238], ["O", "8f", 0.2035, 0.3785, 0.701]]}}, "notes_on_the_results": {"notes": ["Through its 8 O, Na shares a face with 1 Na, edges with 4 Ca and 3 Si, and corners with 4 Al and 3 Si. Through its 8 O, Ca shares a face with 1 Ca, edges with 4 Na and 3 Si, and corners with 4 Al and 3 Si. Through its 4 O, Al shares corners with 4 Na, 4 Ca and 4 Si. Through its 4 O, Si1 shares edges with 1 Na and 2 Ca, and corners with 1 Na, 2 Ca, 2 Al and 1 Si (Si–O–Si 132°). Through its 4 O, Si2 shares edges with 2 Na and 1 Ca, and corners with 2 Na, 1 Ca, 2 Al and 1 Si (Si–O–Si 141°).", "The formation energy is relative to bcc Na, fcc Ca, fcc Al, diamond Si and O₂ molecules.", "Another structure of this formula, one from the Materials Project in space group P2_1, lies 5 meV per atom below the crystal, which counts as a tie, and has nearly the same volume.", "No moments survive from a start with parallel spins.", "The band gap is indirect, from a point near k = (0.42, 0.01, 0.5) to Γ. The least direct gap lies at Γ. Here k is in the reciprocal axes of the conventional cell."]}, "run_times": {"relaxation_and_ground_state": ["The learned potential PET-MAD, first guess at the structure, which DFT may not use (24 atoms): 16 s on 4 vCPUs (AMD EPYC).", "r²SCAN single point, 2 runs (24 atoms): 33 s (45 k-points, spin-polarised) and 55 s (128 k-points) on 4 vCPUs (Intel Xeon).", "r²SCAN relaxation (24 atoms, 45 k-points, 5 steps): 11 s on 16 vCPUs (Intel Xeon).", "r²SCAN single point with band energies (24 atoms, 45 k-points, bands at 56 k-points): 21 s on 16 vCPUs (Intel Xeon).", "r²SCAN single point with band energies, 2 runs (24 atoms, 45 k-points): 24 s (bands at 10 k-points) and 38 s (bands at 14 k-points) on 4 vCPUs (Intel Xeon).", "Together these used 20 vCPU-minutes."]}}